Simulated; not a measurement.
{"formula": "BiVO4", "space_group": "Cmcm", "property": "effective masses", "method": {"name": "r²SCAN without spin–orbit coupling or phonons, as the bare bands' conductivity masses, averaged over each edge's carriers at 300 K", "program": "The DFT code and BoltzTraP2 26.3.1", "known_error": "Without spin–orbit coupling, masses in compounds of Tl, Pb, Bi, Po or At can be far off, and in our tests on two lead chalcogenides were about four times the measured ones or more."}, "notes": ["A carrier's mass is the harmonic mean over directions.", "The distance to the next band is the least at one k-point, among the states within 0.1 eV of the edge.", "Spin–orbit coupling on its heavy atoms can change the masses markedly.", "Coordinates of k are in the reciprocal axes of the conventional cell.", "The remaining notes are on the crystal's structure and ground state.", "With spin–orbit coupling a gap in r²SCAN is usually too narrow, so it needn't be nearer the real one than the gap without."], "values": {"electron_mass_mₑ": 1.1, "electron_masses_by_direction_mₑ": {"along a": 0.65, "along b": 1.2, "along c": 3.3}, "electron_density_of_states_mass_mₑ": 1.3, "effective_density_of_conduction_states_at_300_K_per_cm3": 3.8e+19, "conduction_bottom_at": "zone-boundary point k = (0, 1, 0)", "distance_to_the_next_conduction_band_eV": 0.29, "hole_mass_mₑ": 1.9, "hole_masses_by_direction_mₑ": {"along c": 0.9, "along b": 3.1, "along a": 5.4}, "hole_density_of_states_mass_mₑ": 2.4, "effective_density_of_valence_states_at_300_K_per_cm3": 9.5e+19, "valence_top_at": "Γ", "distance_to_the_next_valence_band_eV": 1.27}, "structure": {"cell": {"a": 5.887, "b": 8.804, "c": 7.422}, "sites": [["Bi", "4a", 0, 0, 0], ["V", "4c", 0, 0.3647, 0.25], ["O", "8f", 0, 0.2579, 0.0636], ["O", "8g", 0.2492, 0.4749, 0.25]], "relaxed_in": "r²SCAN", "starting_structure": "a calculated one from the Alexandria database"}, "ground_state": {"method": "r²SCAN", "program": "dft", "energy_above_hull_meV_per_atom": 55, "magnetic_order": "none"}, "notes_on_the_results": {"notes": ["The remaining notes are on the crystal's structure and ground state.", "The crystal lies 55 meV per atom above another structure of this formula, one from the Materials Project in space group I4_1/a.", "Without spin–orbit coupling, a wide gap in r²SCAN of an oxide of Bi is typically within about 10% of the measured edge of absorption."]}, "run_times": {"this_property": ["r²SCAN single point with band energies (12 atoms, 48 k-points, bands at 60 k-points): 12 s on 4 vCPUs (AMD EPYC).", "r²SCAN single point with band energies, 4 runs (12 atoms, 48 k-points): from 7 s (bands at 252 k-points) to 15 s (bands at 320 k-points) on 16 vCPUs (AMD EPYC), summing to 41 s.", "BoltzTraP2, band interpolation and Boltzmann transport (12 atoms, 3 bands, 535 irreducible k-points): 5 s on 4 vCPUs (Intel Xeon).", "Together these used 12 vCPU-minutes."]}}